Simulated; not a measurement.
{"reaction": "ZrHCl3 → ZrCl3 + H", "what": "Loss of H from trichlorohydridozirconium as a radical, in the gas", "about": "Each species is calculated as one uncharged molecule in vacuum, in its lowest form found, whatever its form in a real solid, liquid or vapour. Molecules are chosen to fill series, and some have never been made.", "series": ["Loss of H from MHCl3 as a radical, in the gas", "Loss of X from ZrCl3X as a radical, in the gas", "Loss of H from ZrHZ3 as a radical, in the gas"], "method": {"program": "The DFT code, in Gaussian basis sets, with all electrons and scalar relativity (X2C).", "structures": "Shapes, conformers and spins were searched with the learned potential OrbMol-v2. The lowest few of each spin were then relaxed in PBE0-D3(BJ), which also gave the harmonic vibrations. That used x2c-TZVPPall on C and H, and the energies' basis on other atoms.", "energies": "Single points on those structures, each with a search for lower electronic states, in x2c-TZVPPall (quadruple zeta from K on) with added diffuse functions, and with no counterpoise correction. Open shells are unrestricted, and so is a singlet where that lowers it. Each species has the spin that is lowest in ωB97M-V, which is the main method. ωB97M(2) is a double hybrid. Its second-order term can fail badly for a partly filled d shell, above all in the first row.", "CCSD(T)": "On restricted Hartree–Fock orbitals, in x2c-TZVPPall, plus MP2's change on going to x2c-QZVPPall with added diffuse functions. Hf to Hg instead have cc-pwCVTZ-PP and cc-pwCVQZ-PP, with core potentials. The valence is correlated, with any shells just under it, and the rest is frozen. It isn't extrapolated to a complete basis.", "thermal_terms": "An ideal gas at 1 bar, of rigid rotors with PBE0-D3(BJ)'s unscaled harmonic vibrations. The entropy of modes under about 100 cm⁻¹ is damped by Grimme's formula. Only one conformer counts, so entropies and free energies of floppy molecules are rough. All the methods share these terms, and the spin–orbit shift.", "charges_and_bond_orders": "Intrinsic charges and spin populations come from the DFT code's own form of intrinsic atomic orbitals, and bond orders are Wiberg–Mayer indices in similar orbitals.", "spin_orbit_coupling": "Its shift is that of self-consistent two-component PBE0, in a triple-zeta basis with spin–orbit core potentials on heavy atoms. A light degenerate radical has its first-order lowering instead, and a free F, Cl or Br atom has its hydride's shift plus that lowering (an atom's from the DFT code's built-in PBE atom)."}, "check_against_measurements": "This reaction counts as unchecked, as the check had too few cases like it. On 30 measured transition metals' bond enthalpies (nearly all to F, Cl or methyl, and none of them to Zr or Hf), ωB97M-V is off by a mean of 18 kJ/mol (4.8%), and passes the marks that were set beforehand.", "check_of_the_search": "Of 139 random reactions that were searched again, with 2.5 times the effort and other random starts, 0 of 263 species and 2 of 32 saddles came out over 4 kJ/mol lower. The largest fall in a barrier was 41 kJ/mol (13%). The reaction enthalpies moved by a mean of 0.1 kJ/mol (0.04%). That leaves out 1 whose repeat hadn't ended.", "products_less_reactants": {"enthalpy_at_298_K_kJ_per_mol": {"ωB97M-V": 288.3, "PBE0-D3(BJ)": 277.1, "r²SCAN-D4": 282.4, "ωB97M(2)": 284.9, "CCSD(T)": 289.8}, "agreement": "The 5 values agree on its sign. They span 13 kJ/mol, or 4% of ωB97M-V's.", "its_parts_kJ_per_mol": {"ωB97M-V electronic energy": 299.8, "spin–orbit shift": -0.1, "PBE0-D3(BJ) zero-point energy": -16.6, "heating to 298 K": 5.2}, "PBE0-D3(BJ)_entropy_at_298_K_J_per_mol_K": 111, "ωB97M-V_Gibbs_energy_at_1_bar_kJ_per_mol": {"298 K": 255, "500 K": 233, "700 K": 210}, "D3(BJ)_dispersion's_part_of_PBE0's_value_kJ_per_mol": 2.6}, "the_broken_bond_in_PBE0-D3(BJ)": {"ligand": "H", "distances_Å": {"Zr–H": 1.824}, "bond_order": 0.87, "relaxed_force_constant_N_per_m": 175, "ligand's_intrinsic_charge_e": -0.27, "ligand's_Bader_charge_e": -0.49, "electronic_energy_to_part_the_unrelaxed_fragments_kJ_per_mol": 301, "their_relaxation_afterwards_kJ_per_mol": {"the rest": -13, "the ligand": 0}}, "ceilings_on_the_rate": {"method": "A rough ceiling, as no path was searched: the equilibrium constant, times the rate at which the two products would rejoin if every collision of hard spheres 5 Å across did so, and at most kT/h. A barrier to rejoining, a change of spin or the need to line up makes the real rate lower, perhaps by powers of ten. It's the forward rate alone, in the high-pressure limit, so a small molecule at a reactor's pressure can be far slower, and a surface far faster. The rates aren't checked against measurements, and an error of 10 kJ/mol changes one 8-fold at 300 °C. The methods share their entropies, whose error can be tenfold too, and isn't in the spread.", "200 °C": {"log10_of_the_rate_per_s": {"ωB97M-V": -15.5, "PBE0-D3(BJ)": -14.2, "r²SCAN-D4": -14.8, "ωB97M(2)": -15.1, "CCSD(T)": -15.6}, "spread_across_methods_in_powers_of_ten": 1.4, "in_ωB97M-V": {"set_by": "the products' parting", "ΔH_kJ_per_mol": 290, "log10_of_the_prefactor_of_exp(−ΔH/RT)_per_s": 16.5}}, "300 °C": {"log10_of_the_rate_per_s": {"ωB97M-V": -9.9, "PBE0-D3(BJ)": -8.9, "r²SCAN-D4": -9.4, "ωB97M(2)": -9.6, "CCSD(T)": -10.1}, "spread_across_methods_in_powers_of_ten": 1.2, "in_ωB97M-V": {"set_by": "the products' parting", "ΔH_kJ_per_mol": 290, "log10_of_the_prefactor_of_exp(−ΔH/RT)_per_s": 16.5}}, "400 °C": {"log10_of_the_rate_per_s": {"ωB97M-V": -6.1, "PBE0-D3(BJ)": -5.2, "r²SCAN-D4": -5.6, "ωB97M(2)": -5.8, "CCSD(T)": -6.2}, "spread_across_methods_in_powers_of_ten": 1.0, "in_ωB97M-V": {"set_by": "the products' parting", "ΔH_kJ_per_mol": 291, "log10_of_the_prefactor_of_exp(−ΔH/RT)_per_s": 16.5}}}, "species": [{"species": "ZrHCl3", "name": "trichlorohydridozirconium", "formula": "HCl3Zr", "spin": "singlet", "starts_relaxed": {"by the learned potential": 16, "by DFT, until clearly higher": 3}, "in_PBE0-D3(BJ)": {"bonds_to_the_centre": [{"ligand": "H", "count": 1, "distances_Å": {"Zr–H": 1.824}, "bond_order": 0.87, "relaxed_force_constant_N_per_m": 175, "ligand's_intrinsic_charge_e": -0.27}, {"ligand": "Cl", "count": 3, "distances_Å": {"Zr–Cl": 2.316}, "bond_order": 1.07, "relaxed_force_constant_N_per_m": 245, "ligand's_intrinsic_charge_e": -0.32}], "angles_degrees": {"Cl–Zr–Cl": [113, 114], "Cl–Zr–H": [105]}, "centre's_charge_e": {"intrinsic": 1.24, "Bader": 2.3}, "dipole_moment_D": 0.15, "highest_filled_level_eV": -9.16, "orbital_gap_eV": 6.48, "zero_point_energy_kJ_per_mol": 25.2, "entropy_at_298_K_J_per_mol_K": 346, "strongest_harmonic_infrared_bands_[cm⁻¹,km/mol]": [[384, 12], [397, 59], [504, 295], [1745, 245]], "atoms_Å": "Zr 0.000 0.000 0.000; H 0.435 -1.769 0.099; Cl 0.145 0.534 -2.249; Cl 1.575 1.089 1.302; Cl -2.151 0.147 0.848"}}, {"species": "ZrCl3", "name": "zirconium trichloride", "formula": "Cl3Zr", "spin": "doublet", "⟨S²⟩_in_ωB97M-V": 0.751, "starts_relaxed": {"by the learned potential": 16, "by DFT, until clearly higher": 5}, "in_PBE0-D3(BJ)": {"bonds_to_the_centre": [{"ligand": "Cl", "count": 3, "distances_Å": {"Zr–Cl": 2.327}, "bond_order": 1.03, "relaxed_force_constant_N_per_m": 235, "ligand's_intrinsic_charge_e": -0.36}], "angles_degrees": {"Cl–Zr–Cl": [120]}, "centre's_charge_e": {"intrinsic": 1.07, "Bader": 1.92}, "centre's_intrinsic_spin_population": 1.05, "dipole_moment_D": 0.0, "highest_filled_level_eV": -6.25, "orbital_gap_eV": 3.61, "zero_point_energy_kJ_per_mol": 8.6, "entropy_at_298_K_J_per_mol_K": 342, "strongest_harmonic_infrared_bands_[cm⁻¹,km/mol]": [[423, 245]], "atoms_Å": "Zr 0.000 0.000 0.000; Cl 0.529 -2.262 0.126; Cl -2.108 0.664 -0.728; Cl 1.581 1.598 0.600"}}, {"species": "H", "name": "hydrogen atom", "formula": "H", "smiles": "[H]", "spin": "doublet", "⟨S²⟩_in_ωB97M-V": 0.75}], "run_times": ["search over shapes, conformers and spins, with the learned potential OrbMol-v2, 2 runs (4 to 5 atoms): 11 to 21 s each on 4 vCPUs (AMD EPYC).", "PBE0-D3(BJ) relaxations and vibrations, in the DFT code, 3 runs (1 to 5 atoms): 4 to 356 s each on 4 vCPUs (AMD EPYC, Intel Xeon).", "single points in four functionals, with PBE0's charges and bond orders, in the DFT code, 3 runs (1 to 5 atoms): 7 to 81 s each on 4 vCPUs (AMD EPYC, Intel Xeon).", "PBE0 single points without and with spin–orbit coupling, in the DFT code, 3 runs (1 to 5 atoms): 3 to 27 s each on 4 vCPUs (AMD EPYC).", "CCSD(T) in a triple-zeta basis, and MP2 in a quadruple-zeta one, in the DFT code, 2 runs (4 to 5 atoms): 27 to 82 s each on 8 vCPUs (AMD EPYC).", "CCSD(T) in a triple-zeta basis, and MP2 in a quadruple-zeta one, in the DFT code (1 atoms): 2 s on 4 vCPUs (AMD EPYC).", "PBE0-D3(BJ) single points of the two unrelaxed fragments, in the DFT code (4 atoms): 17 s on 4 vCPUs (AMD EPYC)."]}